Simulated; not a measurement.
{"formula": "CePt4B", "space_group": "P6/mmm", "property": "phonon-limited electrical resistivity", "method": {"name": "An attempt at harmonic phonons and their coupling to each spin's electrons by linear response in PBEsol, without spin–orbit coupling", "program": "dft", "known_error": "It leaves out magnons and disorder of the spins, and in our tests it gave 0.24 to 0.79 times the measured resistivities of seven magnets that are ordered at 300 K, and Fe's current a polarisation of 21%, against 77% measured in a film (arXiv:2412.20531), but no crystal in those tests has f electrons among its bands."}, "notes": ["It's in PBEsol since we don't run r²SCAN's linear response on magnets.", "The remaining notes are on the crystal's structure and ground state.", "r²SCAN leaves the 4f electron of trivalent Ce at the Fermi level, which can make an insulator a metal. A partly filled 4f shell has several states in r²SCAN, and a calculation can end in one that is up to 0.1 eV per atom above the lowest.", "r²SCAN can give a metal moments that are too large, or that the real one lacks, and can choose the wrong order."], "caution": "Some of these results are doubtful; see the notes after them.", "values": {"resistivity_300K_microohm_cm": null}, "structure": {"cell": {"a": 5.464, "c": 7.665}, "sites": [["Ce", "1a", 0, 0, 0], ["Ce", "1b", 0, 0, 0.5], ["Pt", "2c", "1/3", "2/3", 0], ["Pt", "6i", 0.5, 0, 0.3], ["B", "2d", "1/3", "2/3", 0.5]], "relaxed_in": "r²SCAN", "starting_structure": "a calculated one from the Materials Project"}, "ground_state": {"method": "r²SCAN", "program": "dft", "energy_above_hull_meV_per_atom": 19, "magnetic_order": "ferromagnetic", "kind_of_order_is_decided_in_this_method": false}, "notes_on_the_results": {"notes": ["No value is given. PBEsol loses or turns 52% of its moments, so the response would be of another state than the ground state's. Either state may be the real one. PBEsol treats the f electrons of Ce as ordinary band electrons, which is wrong where they are nearly localised.", "Its moments change by 241% with the smearing and k-points of the linear response, so they are too fragile for it.", "The run wasn't on the structure given, but on the one to which it relaxes again in PBEsol.", "The remaining notes are on the crystal's structure and ground state.", "The magnetic order is undecided, since the lowest states are too close to rank with confidence.", "A further run with spin–orbit coupling ended with markedly other moments than the ground state's, which may or may not be the coupling's doing."]}, "run_times": {"this_property": ["PBEsol single point (24 atoms, 24 k-points, spin-polarised): 30 s on 4 vCPUs (Intel Xeon).", "PBEsol single point (24 atoms, 224 k-points, spin-polarised): 49 s on 16 vCPUs (Intel Xeon).", "PBEsol relaxation (24 atoms, 108 k-points, spin-polarised, 6 steps): 40 s on 16 vCPUs (Intel Xeon).", "PBEsol DFPT electron–phonon coupling with its ground state and Boltzmann resistivity, with its SCF unconverged (24 atoms, 108 k-points, 4-point q-mesh, spin-polarised): 7.5 h on 60 vCPUs (Intel Xeon).", "Together these used 448 vCPU-hours."]}}